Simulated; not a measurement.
{"material": "amorphous N₄₀Si₃₅H₂₅ at 2.062 g/cm³", "nominal_atomic_percent": {"H": 25.0, "N": 40.0, "Si": 35.0}, "how_its_cells_were_made": "Learned potentials (NEPs) cooled 6 melts of about 120 atoms (starting temperature 3800 to 4000 K) at 8.3 to 35 K/ps, at the stated density. Of several coolings of each, the amorphous one of lowest energy was annealed by the learned potential PET-MAD. The amorphous ones were 6 from the NEP fitted to PBEsol. VASP, in r²SCAN+rVV10 without spin, then relaxed each glass's atoms at 0 K. Springs hindered gas molecules from forming while it was hot. The density is an input. So fast a quench leaves far more dangling bonds than a real film has, and the composition may really crystallise or unmix.", "cells": 6, "density": {"method": "It's an input.", "g_per_cm3": 2.06}, "pressure": {"method": "The static pressure at that density, in r²SCAN+rVV10 by our DFT code.", "known_error": "It was within 1.5 GPa of VASP's in 19 films. It depends on the quench, and isn't a prediction of a deposited film's stress.", "gpa": -1.8}, "thermal_conductivity": {"method": "Calculated by the harmonic theory of Allen and Feldman, in r²SCAN+rVV10 without spin, by our plane-wave PAW DFT code. That relaxed each cell's atoms again at its volume, to 0.003 eV/Å, and found its force constants by perturbation theory, at 500 eV and the k-point (¼, ¼, ¼). They were interpolated to 4×4×4 wavevectors, with the long-ranged forces of the Born charges. A mode's diffusivity sums its couplings to the others by the heat flux, and we gave that sum's delta function a Gaussian's standard deviation of 1.7 to 1.8 meV, which is four spacings of the lower half of the modes. The modes have Bose–Einstein statistics, and the structure is frozen at every temperature. Anharmonicity, the long free paths of sound waves, any electrons' heat and a film's interfaces are left out.", "known_error": "It failed its check, and can read far too low. For 17 films of silicon nitride, silicon and carbon at room temperature, it gave a median 0.7 of the measured value, and 0.4 to 1.0 for eight in ten. It told them apart no better than one constant does. Hydrogenated silicon came out at a third of the measured value, and a bulk diamond-like carbon at under a tenth. Three carbon films read 0.8 to 1.5 at room temperature, and 0.4 to 0.9 at 100 K.", "numerical_tests": "In tests on ten networks' cells, more k-points moved the value at 300 K by 1% or less, and the Born charges' forces by up to 3%. Twice the atoms raised silicon's by 11%. VASP's force constants, with our own sum, agreed within about 1% in one cell.", "at_300_k_w_per_m_k": 0.715, "its_standard_error_over_the_cells": 0.01, "by_cell_at_300_k_w_per_m_k": {"1": 0.671, "2": 0.712, "3": 0.703, "4": 0.694, "5": 0.758, "6": 0.753}, "thermal_diffusivity_at_300_k_mm2_per_s": 0.435, "by_temperature_w_per_m_k": {"100 K": 0.294, "150 K": 0.444, "200 K": 0.559, "250 K": 0.647, "300 K": 0.715, "400 K": 0.81, "500 K": 0.869, "600 K": 0.907}}, "minimum_thermal_conductivity": {"method": "Cahill and Pohl's formula, for comparison, with the speeds of sound from Voigt's averages of VASP's r²SCAN+rVV10 elastic constants. For those a learned potential proposed how the ions follow a strain.", "known_error": "For 17 films, the value at 300 K was a median 0.75 of the measured one, and 0.55 to 1.5 for eight in ten. It told them apart no better than one constant does.", "longitudinal_and_transverse_speeds_km_per_s": [7.2, 4.33], "at_300_k_w_per_m_k": 1.3, "at_high_temperature_w_per_m_k": 1.6}, "thermodynamics": {"method": "Our harmonic sums over the same r²SCAN+rVV10 modes of our DFT code, at constant volume.", "known_error": "They weren't checked against measurements. They leave out anharmonicity, expansion, the glass transition and the configurational entropy.", "heat_capacity_j_per_g_k": {"100 K": 0.216, "150 K": 0.378, "200 K": 0.532, "250 K": 0.674, "300 K": 0.798, "400 K": 0.99, "500 K": 1.12, "600 K": 1.22}, "vibrational_entropy_at_300_k_j_per_k_and_mole_of_atoms": 9.97, "zero_point_energy_mev_per_atom": 141.0}, "vibrations": {"method": "Our sums over the same harmonic r²SCAN+rVV10 modes and Allen–Feldman diffusivities of our DFT code, with the cells pooled. A participation ratio is 1 where all atoms share a mode's energy equally.", "known_error": "They weren't checked against measurements. In four cells of various glasses, VASP's wavenumbers agreed within about 5 cm⁻¹ (root mean square). So small a cell describes the lowest band poorly, and overstates a localised mode's participation ratio.", "columns": ["per cent of the modes", "their mean diffusivity in mm²/s", "per cent of the conductivity at 300 K", "their mean participation ratio at Γ", "per cent of the infrared intensity at Γ, by the Born charges of every cell"], "by_wavenumber_per_cm": {"0 to 200": [9.8, 0.764, 33.2, 0.3, 0.3], "200 to 400": [20.4, 0.51, 40.2, 0.4, 2.5], "400 to 600": [16.1, 0.336, 16.2, 0.34, 8.2], "600 to 800": [15.4, 0.152, 4.6, 0.24, 23.7], "800 to 1000": [21.4, 0.189, 4.8, 0.23, 47.9], "1000 to 1200": [8.0, 0.164, 1.0, 0.12, 9.9], "1200 to 1400": [0.6, 0.024, 0.0, 0.02, 0.9], "1800 to 2000": [0.1, 0.004, 0.0, 0.01, 0.4], "2000 to 2200": [1.4, 0.004, 0.0, 0.01, 1.4], "2200 to 2400": [5.0, 0.006, 0.0, 0.01, 3.3], "3200 to 3400": [0.3, 0.001, 0.0, 0.01, 0.5], "3400 to 3600": [1.3, 0.0, 0.0, 0.01, 0.7], "3600 to 3800": [0.1, 0.0, 0.0, 0.01, 0.0]}}, "dielectric_response": {"method": "Perturbation theory in r²SCAN+rVV10 by our DFT code, on a shifted 2×2×2 mesh, with the ions' part from the harmonic modes at Γ. One soft mode can dominate that part in a cell, so these are medians over every cell.", "known_error": "These weren't checked against measurements, and defect levels in a quenched cell's gap can inflate them. In 16 cells the electronic constant was a median 7% above that of a method in VASP, and the static one 11%.", "electronic_dielectric_constant": 3.35, "static_dielectric_constant": 5.66, "mean_born_charges_e": {"H": -0.27, "N": -2.24, "Si": 2.75}}, "run_times": ["r²SCAN+rVV10 relaxation, perturbation theory with a field and Allen–Feldman sums in our DFT code, 6 runs (120 atoms): 803 to 947 s each on 16 vCPUs (AMD EPYC)."]}